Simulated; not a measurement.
{"material": "amorphous SiO₂/largely crystalline HfO₂ with an oxide layer of 50% Li and 50% Sr", "family": "dipole layers between amorphous silica and largely crystalline hafnia", "design": {"dopant": "Sr", "codopant": "Li", "share": 50}, "added_cations_1e14_per_cm2": {"Li": 3.63, "Sr": 3.63}, "method": "Learned potentials made this structure. NEP89 quenched the two films, and PET-MAD relaxed them, and then, with every mass set to 25 u, melted the middle of the stack at 5000 K, held it at 3200 K for 4.5 ps, cooled it to 1400 K in 9 ps and then to 100 K, and relaxed it. r²SCAN at 500 eV (PAW, Γ point, dipole correction) then relaxed it for up to 12 steps, towards 0.12 eV/Å. Atoms tagged 0 stayed where the potentials put them, and those tagged 2 moved as one body. The undoped stacks' and crystalline oxides' values were calculated beforehand in the DFT code, with the same PAW files. A threshold shift is the vacuum step of a blank, which is the same stack with a layer of HfO₂, less this stack's.", "check_against_measurements": "This method missed its check: for six elements, differences between mean shifts were 0.32 V off, where 0.25 was allowed and predicting no change gives 0.44. That supports a large change's direction, and not its size. The other quantities are unchecked. No measured shift was compared for Li. Measured with Sr alone, in other stacks: the most negative of five caps of unknown dose (Kirsch et al., Applied Physics Letters, 2008), whose shifts were 0.25 to 0.6 V in size (Sivasubramani et al., VLSI Symposium 2007).", "limits": "There is no silicon channel, gate metal or fixed charge, and the layer was put at the interface by hand. The potentials have no explicit long-range electrostatics. PET-MAD's energies favour large dipoles more than r²SCAN's do, so it probably exaggerates differences between layers. The slab's free faces can set its gap. The melt's height is fixed by an assumed volume for each oxide, which the added thickness mostly repeats.", "note": "This is one small glass. Its step scatters from glass to glass by 0.6 to 1.2 V, depending on the layer, so only the mean of many is a prediction. A state's shares are as the DFT code divides it among the atoms, and another division would give other shares.", "zero_of_the_shifts": "The blank only adds HfO₂ to HfO₂, which should shift nothing, yet its vacuum step lies 0.26 ± 0.05 V from that of the stack with no layer, for an unknown cause. So the zero of these shifts is unsure by about that much, and those from the blank were mostly more negative than the measured ones.", "threshold_shift_of_all_cells_V": {"mean": -0.884, "standard_error": 0.082, "cells": 128, "mean_from_the_stack_with_no_layer": -0.619}, "r2SCAN": {"vacuum_step_hafnia_less_silica_eV": -1.327, "slab_gap_eV": 3.23, "highest_filled_state_shares": {"O": 0.94, "Si": 0.05, "Hf": 0.0, "Sr": 0.0, "Li": 0.01}, "lowest_empty_state_shares": {"O": 0.39, "Si": 0.0, "Hf": 0.6, "Sr": 0.0, "Li": 0.0}, "threshold_shift_V": 0.873, "largest_force_left_eV_per_angstrom": 0.111, "dopants": {"Li": {"effective_coordination_number": 3.62, "oxygen_bond_angstrom": 1.987, "share_of_its_oxygens_on_Si": 0.5, "share_of_its_oxygens_on_Hf": 0.5}, "Sr": {"effective_coordination_number": 5.5, "oxygen_bond_angstrom": 2.552, "share_of_its_oxygens_on_Si": 0.55, "share_of_its_oxygens_on_Hf": 0.6}}, "Si_O_Si_bridges": 42, "oxygens_on_one_Si": 12, "O_O_bonds": 0}, "structure_from_the_learned_potentials": {"cell_angstrom": [10.5, 10.5, 29.0], "elements": "O O Si Si Si O O O Si O O Si O O Si O Si O Si Si O O O O O Si O Si O O O O Si O Si Si O O Si O O O O Si O O O O O O Si O O Si O O O O O O Si O Si O Si Si O O O Si Si O O O O O O O Hf O O Hf O Hf O Hf Hf O Hf O Hf Hf O O Hf O O O Hf O O O O O O Hf O O Hf O O Hf O O Hf O Hf O Hf O Hf Hf Hf O Hf O Hf O O O Hf O O O O O O O O O Hf O O Hf Sr O Sr Li Sr O O Li Sr O Li Li O O", "tags": "11100011100110011011101000011110000000100010011110101111001111101011100022111121112122111221121122212221122111211111211112212211121212112211111211111111111111", "positions_angstrom": [[5.37, 9.02, 10.779], [0.275, 0.959, 9.953], [0.817, 6.001, 11.417], [5.177, 0.056, 7.125], [10.236, 8.836, 7.511], [8.065, 0.122, 8.824], [2.353, 8.416, 14.246], [1.298, 9.915, 12.322], [5.752, 0.836, 13.864], [1.141, 4.42, 7.905], [4.697, 5.555, 5.945], [1.615, 9.351, 15.409], [8.829, 0.008, 11.259], [2.021, 5.082, 5.54], [1.091, 3.98, 6.338], [0.851, 7.415, 12.266], [4.781, 7.646, 11.396], [6.965, 6.523, 7.088], [9.465, 0.017, 9.748], [4.791, 4.892, 9.738], [1.32, 6.282, 9.886], [5.476, 10.496, 8.688], [8.03, 6.715, 9.526], [4.266, 1.364, 6.726], [8.49, 2.088, 7.096], [3.159, 6.142, 6.07], [2.283, 10.496, 5.755], [4.731, 10.387, 10.124], [0.08, 8.84, 15.366], [2.394, 2.214, 10.762], [4.951, 6.4, 10.373], [9.384, 10.019, 6.715], [2.674, 8.983, 6.268], [4.204, 9.258, 6.846], [2.622, 1.268, 6.738], [8.585, 3.684, 6.752], [8.774, 4.814, 7.932], [2.877, 6.382, 7.658], [1.971, 1.008, 9.876], [6.706, 0.15, 6.519], [2.934, 7.616, 5.386], [1.292, 8.655, 7.1], [2.439, 9.024, 16.807], [8.154, 0.487, 7.246], [1.854, 2.555, 6.16], [8.452, 7.983, 11.87], [3.232, 4.623, 9.488], [7.285, 0.424, 13.269], [5.411, 3.842, 10.802], [9.471, 7.399, 7.318], [5.915, 2.51, 11.524], [7.084, 4.106, 6.161], [7.494, 6.709, 14.538], [8.393, 1.21, 12.315], [5.312, 1.169, 10.902], [1.367, 4.844, 12.359], [10.009, 3.853, 5.905], [5.543, 4.683, 8.308], [3.261, 7.828, 11.872], [9.728, 5.676, 11.226], [8.378, 6.599, 11.121], [5.683, 7.419, 12.732], [2.01, 8.551, 12.624], [2.164, 1.002, 8.298], [6.534, 6.167, 13.343], [2.068, 5.464, 8.721], [9.632, 1.871, 13.03], [3.116, 10.277, 10.178], [5.532, 2.396, 13.131], [8.352, 6.4, 7.951], [6.032, 5.204, 6.835], [10.206, 9.215, 9.092], [9.342, 3.296, 21.969], [1.836, 10.157, 21.35], [1.711, 1.59, 19.765], [10.228, 5.938, 14.942], [9.689, 1.694, 20.008], [4.221, 5.02, 16.126], [3.278, 8.557, 21.799], [7.066, 6.746, 18.402], [9.991, 5.212, 19.974], [8.157, 10.057, 18.036], [9.92, 8.64, 23.614], [5.836, 3.726, 20.736], [1.867, 1.562, 23.275], [3.048, 1.52, 21.612], [3.556, 4.496, 17.955], [4.973, 5.719, 20.774], [5.13, 3.468, 15.148], [4.096, 3.339, 21.765], [8.653, 1.378, 21.764], [0.405, 0.043, 19.716], [9.404, 6.527, 17.257], [6.777, 4.713, 22.509], [5.789, 0.069, 20.745], [0.595, 3.501, 15.248], [9.733, 6.99, 21.728], [7.179, 7.703, 23.54], [5.904, 6.577, 22.588], [0.569, 7.812, 19.05], [9.847, 10.132, 21.474], [1.471, 3.512, 21.475], [1.948, 8.608, 23.429], [4.478, 1.318, 19.945], [3.806, 2.617, 16.959], [0.593, 6.883, 23.189], [1.69, 6.772, 21.49], [1.526, 3.478, 17.717], [5.526, 7.386, 19.476], [5.359, 3.839, 18.776], [1.859, 4.988, 23.498], [2.066, 2.344, 15.954], [7.253, 1.374, 18.045], [5.78, 1.453, 15.381], [7.474, 3.359, 18.069], [4.693, 10.25, 13.558], [8.686, 5.2, 21.73], [4.224, 6.569, 18.172], [0.55, 3.362, 19.529], [5.544, 5.012, 13.845], [8.957, 6.959, 19.174], [2.99, 5.133, 21.79], [0.478, 3.345, 23.169], [3.362, 8.377, 19.77], [8.349, 8.5, 22.135], [9.862, 1.38, 23.457], [2.339, 7.602, 18.159], [2.402, 4.916, 19.681], [6.07, 9.473, 19.011], [7.346, 10.293, 22.133], [0.128, 4.895, 16.639], [9.883, 5.171, 23.51], [10.096, 10.495, 17.944], [5.363, 8.348, 21.352], [7.446, 6.881, 21.007], [8.626, 8.893, 19.668], [3.908, 6.724, 22.85], [4.274, 10.481, 22.037], [3.152, 3.065, 14.484], [7.639, 4.274, 19.965], [9.066, 7.545, 15.536], [6.802, 1.936, 21.087], [6.776, 4.013, 16.363], [0.654, 10.23, 23.063], [1.626, 1.768, 12.833], [1.786, 0.478, 15.293], [2.572, 5.682, 14.323], [6.961, 9.117, 12.269], [9.466, 4.249, 13.286], [7.554, 2.401, 11.523], [9.472, 3.681, 17.87], [6.009, 5.893, 16.737], [4.815, 0.53, 17.469], [1.816, 5.948, 17.054], [10.018, 8.989, 12.04], [0.977, 6.225, 20.032], [7.923, 8.944, 16.501], [7.424, 5.6, 12.072]]}, "structure_after_r2SCAN": {"cell_angstrom": [10.5, 10.5, 29.0], "elements": "O O Si Si Si O O O Si O O Si O O Si O Si O Si Si O O O O O Si O Si O O O O Si O Si Si O O Si O O O O Si O O O O O O Si O O Si O O O O O O Si O Si O Si Si O O O Si Si O O O O O O O Hf O O Hf O Hf O Hf Hf O Hf O Hf Hf O O Hf O O O Hf O O O O O O Hf O O Hf O O Hf O O Hf O Hf O Hf O Hf Hf Hf O Hf O Hf O O O Hf O O O O O O O O O Hf O O Hf Sr O Sr Li Sr O O Li Sr O Li Li O O", "tags": "11100011100110011011101000011110000000100010011110101111001111101011100022111121112122111221121122212221122111211111211112212211121212112211111211111111111111", "positions_angstrom": [[5.319, 8.925, 10.746], [0.278, 0.942, 9.98], [0.746, 5.952, 11.394], [5.177, 0.056, 7.125], [10.236, 8.836, 7.511], [8.065, 0.122, 8.824], [2.256, 8.314, 14.24], [1.251, 9.846, 12.298], [5.64, 0.697, 13.812], [1.141, 4.42, 7.905], [4.697, 5.555, 5.945], [1.471, 9.206, 15.399], [8.805, -0.037, 11.254], [2.021, 5.082, 5.54], [1.091, 3.98, 6.338], [0.773, 7.35, 12.264], [4.711, 7.572, 11.392], [6.965, 6.523, 7.088], [9.461, 0.006, 9.755], [4.764, 4.836, 9.725], [1.299, 6.262, 9.886], [5.476, 10.496, 8.688], [7.993, 6.726, 9.513], [4.266, 1.364, 6.726], [8.49, 2.088, 7.096], [3.159, 6.142, 6.07], [2.283, 10.496, 5.755], [4.695, 10.301, 10.098], [-0.057, 8.693, 15.33], [2.453, 2.108, 10.794], [4.906, 6.33, 10.376], [9.384, 10.019, 6.715], [2.674, 8.983, 6.268], [4.204, 9.258, 6.846], [2.622, 1.268, 6.738], [8.585, 3.684, 6.752], [8.774, 4.814, 7.932], [2.877, 6.382, 7.658], [1.981, 0.945, 9.875], [6.706, 0.15, 6.519], [2.934, 7.616, 5.386], [1.292, 8.655, 7.1], [2.255, 8.853, 16.812], [8.154, 0.487, 7.246], [1.854, 2.555, 6.16], [8.362, 7.93, 11.886], [3.205, 4.579, 9.469], [7.198, 0.33, 13.247], [5.347, 3.756, 10.78], [9.471, 7.399, 7.318], [5.822, 2.421, 11.508], [7.084, 4.106, 6.161], [7.415, 6.532, 14.501], [8.297, 1.132, 12.309], [5.248, 1.068, 10.907], [1.273, 4.767, 12.317], [10.009, 3.853, 5.905], [5.543, 4.683, 8.308], [3.187, 7.737, 11.858], [9.658, 5.644, 11.186], [8.304, 6.561, 11.105], [5.592, 7.315, 12.737], [1.947, 8.475, 12.612], [2.164, 1.002, 8.298], [6.436, 6.04, 13.306], [2.068, 5.464, 8.721], [9.504, 1.813, 13.06], [3.08, 10.166, 10.114], [5.422, 2.274, 13.111], [8.352, 6.4, 7.951], [6.032, 5.204, 6.835], [10.206, 9.215, 9.092], [9.1, 3.063, 21.963], [1.594, 9.923, 21.344], [1.503, 1.379, 19.738], [10.134, 5.801, 14.922], [9.473, 1.48, 20.018], [4.107, 4.86, 16.115], [3.036, 8.324, 21.793], [6.854, 6.508, 18.386], [9.772, 4.992, 19.968], [7.935, 9.827, 18.044], [9.678, 8.407, 23.608], [5.601, 3.488, 20.733], [1.624, 1.328, 23.269], [2.805, 1.287, 21.606], [3.387, 4.303, 17.925], [4.735, 5.486, 20.772], [4.998, 3.314, 15.111], [3.854, 3.105, 21.759], [8.411, 1.144, 21.759], [0.173, -0.146, 19.726], [9.203, 6.292, 17.215], [6.535, 4.48, 22.504], [5.547, -0.167, 20.752], [0.431, 3.337, 15.192], [9.491, 6.757, 21.722], [6.937, 7.47, 23.534], [5.662, 6.344, 22.583], [0.355, 7.53, 19.0], [9.605, 9.898, 21.468], [1.229, 3.279, 21.47], [1.705, 8.375, 23.423], [4.251, 1.096, 19.944], [3.641, 2.453, 16.912], [0.351, 6.65, 23.183], [1.448, 6.539, 21.484], [1.35, 3.277, 17.664], [5.329, 7.15, 19.48], [5.163, 3.621, 18.768], [1.617, 4.754, 23.492], [1.911, 2.198, 15.897], [7.053, 1.163, 18.039], [5.598, 1.285, 15.336], [7.302, 3.143, 18.073], [4.653, 10.065, 13.438], [8.444, 4.967, 21.724], [3.994, 6.354, 18.204], [0.375, 3.168, 19.49], [5.462, 4.872, 13.814], [8.768, 6.72, 19.135], [2.748, 4.9, 21.784], [0.236, 3.112, 23.164], [3.115, 8.174, 19.767], [8.107, 8.266, 22.129], [9.62, 1.147, 23.451], [2.14, 7.4, 18.137], [2.159, 4.657, 19.66], [5.86, 9.249, 19.008], [7.104, 10.06, 22.127], [-0.036, 4.698, 16.605], [9.641, 4.938, 23.504], [9.871, 10.26, 17.958], [5.121, 8.115, 21.346], [7.192, 6.654, 21.002], [8.413, 8.64, 19.652], [3.666, 6.49, 22.844], [4.032, 10.248, 22.031], [3.009, 2.95, 14.45], [7.419, 4.026, 19.976], [8.948, 7.371, 15.523], [6.553, 1.696, 21.098], [6.625, 3.807, 16.363], [0.412, 9.997, 23.057], [1.46, 1.732, 12.781], [1.648, 0.326, 15.276], [2.448, 5.573, 14.307], [6.844, 9.028, 12.29], [9.358, 4.19, 13.226], [7.461, 2.321, 11.518], [9.301, 3.474, 17.862], [5.923, 5.68, 16.713], [4.627, 0.369, 17.467], [1.657, 5.749, 17.008], [9.939, 8.926, 12.084], [0.776, 5.989, 20.003], [7.771, 8.729, 16.498], [7.339, 5.532, 12.015]]}, "run_times": ["melt and quench of 2 cells with the learned potential PET-MAD, 64 runs (158 atoms): 2,682 to 5,552 s each on 4 vCPUs (AMD EPYC, Intel Xeon).", "r²SCAN relaxation, 128 runs (158 atoms): 75 to 1,528 s each on 16 vCPUs (AMD EPYC, Intel Xeon).", "HSE06 single point, 4 runs (158 atoms): 374 to 922 s each on 16 vCPUs (AMD EPYC, Intel Xeon)."]}